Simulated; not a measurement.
{"step": "MoH2* → MoH* + H*", "face": "Mo(110)", "about": "Part of a network of reactions for the thermal atomic layer deposition of Mo on itself. The slab was cut from the crystal at rev-vdW-DF2's lattice (a = 3.149 Å), and is 6.7 Å thick, with its lowest 50% of atoms held. In rev-vdW-DF2's tests of this slab with Cl, CO and an adatom, a finer k-mesh than the energies' moved an energy of adsorption by up to 0.03 eV (1.5%), a wider cell (where the site was the same) by 0.02 eV (0.8%), and more held layers by 0.02 eV (0.9%), where the percentages are of those energies' mean size. ", "method": "Plane-wave PAW DFT in our DFT code. rev-vdW-DF2 made the structures and vibrations, from starts that learned potentials proposed, and r²SCAN+rVV10, optB88-vdW and RPBE are single points on those structures. optB88-vdW is close kin to rev-vdW-DF2, so their agreement shows little, and RPBE has no dispersion, so it binds large fragments too weakly. A star marks what is adsorbed. Each fragment is alone in its cell on a clean face, where a film that grows is crowded and rough. Energies are electronic, with no zero-point energy unless they say so. The slab is Mo64, with its lowest 32 atoms held, in a cell of 1.12 nm² by 22.5 Å, with a dipole correction. Its k-mesh is 2×2 shifted for structures and 3×3 for energies, which are extrapolated from a Gaussian smearing of 0.2 eV. Each energy had a search for lower electronic states. rev-vdW-DF2's also tested for a magnet, and the other methods have spin only where it found one. Wavenumbers are with the slab held still, so by the reduced mass the stretch of a bond to one of its atoms is too low, by up to about half where that atom is much the lighter. Reactants and products are each at their lowest found, and apart, from runs that aren't among those timed here. Atoms count as bonded within 1.22 times the sum of their covalent radii plus 0.1 Å, and hollows of different stacking aren't told apart.", "search": "The learned potential PET-MAD began 18 scans and 40 guesses with the bonds half made, and refined the lowest, which it also tried at 24 other places. Another learned potential climbed from 32 copies of the lowest tops. DFT tried 4 of the lowest paths, and a lower one may exist. Moves between sites and conformers are taken to be faster than the step. One calculator jumped between all these structures, which is the likely cause of any warning on its trajectory's energy.", "known_errors": ["Against 15 barriers of small molecules on Ru, Rh, Ir and NiAl, derived from measurements (three are those of functionals that match molecular beams, one of them RPBE), the mean absolute error was 0.41 eV (46% of the mean size) in rev-vdW-DF2, 0.50 (55%) in r²SCAN+rVV10, 0.35 (39%) in optB88-vdW and 0.16 (18%) in RPBE. On average rev-vdW-DF2 put the 7 from the gas 0.56 eV (77%) too low, the 5 splittings on the surface 0.29 eV (31%) too low and the 3 recombinations 0.28 eV (22%) too high. In rev-vdW-DF2, 29 differences between them of over 0.2 eV (0.87 on average) were 58% off, and 86% had the right sign. So rev-vdW-DF2 missed our pass mark (0.2 eV and 25%, with differences under 50% off and 85% right in sign). RPBE met it. Trends between faces are barely tested. No measured case had a halogen, a precursor or a large ligand, or was on Mo or a silicide.", "In all 26 whole reactions that were checked against tabulated enthalpies (of metal halides, carbonyls and RuO₄), all four methods put the way from the gaseous precursor to the film too far uphill, by a mean 1.6 to 1.9 eV a molecule (47% to 57% of the mean size). Their spread doesn't show this error, and how it's shared among the steps is unknown.", "A random 162 steps were searched again on PET-MAD alone, about three times as hard and from another seed. In rev-vdW-DF2 its top was over 0.1 eV lower (about 14% of a typical barrier) in 24, and that much higher in 11. Only 10 of the lower ones were converged saddles that lead to the products, and those were at most 0.5 eV lower.", "As a test of the program alone, VASP made r²SCAN+rVV10 single points on the same structures for 1099 steps of smaller fragments without spin. Its barriers differed from our DFT code's by a mean 0.004 eV (0.6% of their mean size), and by at most 0.03."], "outcome": "The top is a saddle that was converged on DFT's forces, with a negative curvature along its mode. DFT relaxations from its two sides gave the structures before and after it. Those could stop at 0.05 eV/Å, so either may be a shelf and no true minimum.", "top_above_the_reactants_eV": {"rev-vdW-DF2": 0.26, "r²SCAN+rVV10": 0.21, "optB88-vdW": 0.29, "RPBE": 0.27, "range": "0.08 eV, 31% of their mean size (0.08 eV without RPBE)"}, "reaction_energy_eV": {"rev-vdW-DF2": 0.0, "r²SCAN+rVV10": -0.06, "optB88-vdW": 0.05, "RPBE": 0.01, "range": "0.11 eV, of values near zero (0.11 eV without RPBE)", "signs": "differ"}, "rates": {"about": "By transition-state theory, at kT/h over the highest in free energy of the top and the two sides, with no tunnelling, diffusion or count of equivalent paths. Where two fragments meet, a constant is per site, and is to be multiplied by both coverages. The adsorbate's atoms vibrate harmonically on a rigid slab, with imaginary modes and those under 50 cm⁻¹ raised to that, which understates the entropy of what is loosely bound.", "°C": [200, 300, 400], "forward": {"rev-vdW-DF2_zero_point_change_to_the_top_eV": -0.08, "rev-vdW-DF2_prefactor_over_the_top_at_300_°C_per_s": "9.8e+12", "log10_rate_constant_per_s": {"rev-vdW-DF2": [11.0, 11.4, 11.7], "r²SCAN+rVV10": [11.6, 11.9, 12.1], "optB88-vdW": [10.6, 11.1, 11.5], "RPBE": [10.9, 11.4, 11.7], "range": [1.0, 0.8, 0.6], "range_without_RPBE": [1.0, 0.8, 0.6]}}, "backward": {"rev-vdW-DF2_zero_point_change_to_the_top_eV": -0.06, "rev-vdW-DF2_prefactor_over_the_top_at_300_°C_per_s": "1.3e+13", "log10_rate_constant_per_s": {"rev-vdW-DF2": [10.9, 11.4, 11.7], "r²SCAN+rVV10": [10.7, 11.2, 11.5], "optB88-vdW": [11.0, 11.5, 11.8], "RPBE": [10.9, 11.4, 11.7], "range": [0.3, 0.3, 0.3], "range_without_RPBE": [0.3, 0.3, 0.3]}}}, "in_rev-vdW-DF2": {"apart": {"MoH2*": "Mo to 4 Mo; H to 1 Mo (×2)", "MoH*": "Mo to 4 Mo; H to 2 Mo", "H*": "H to 3 Mo"}, "along_the_path": {"before": {"eV_against_the_top_on_the_structures_mesh": -0.16, "parting_Mo1–H2_Å": 1.92, "bonded": "Mo to 4 Mo; H to 1 Mo; H to 2 Mo"}, "top": {"eV_against_the_top_on_the_structures_mesh": 0.0, "parting_Mo1–H2_Å": 2.37, "bonded": "Mo to 4 Mo; H to 1 Mo; H to 2 Mo"}, "after": {"eV_against_the_top_on_the_structures_mesh": -0.22, "parting_Mo1–H2_Å": 3.23, "bonded": "Mo to 4 Mo; H to 3 Mo; H to 2 Mo"}}, "at_the_top": {"bonds_to_the_slab_Å": {"Mo1–Mo(s)": [2.4, 2.48, 2.53, 3.27], "H2–Mo(s)": [1.85], "H3–Mo(s)": [1.96, 2.12]}, "own_bonds_Å": {"Mo1–H3": 1.93}, "bader_charge_e": -0.64, "bader_charges_e": {"Mo1": 0.19, "H2": -0.4, "H3": -0.43}, "work_function_eV": {"clean": 4.84, "with_it": 4.47}, "d_band_centre_of_the_bonded_atoms_when_clean_eV": -0.21, "largest_move_of_a_slab_atom_Å": 0.12, "wavenumbers_cm-1": "561i 99 115 233 290 629 921 1188 1413", "structure_Å": "Mo1 0.00 0.00 1.85; H2 -2.26 0.67 1.62; H3 1.91 -0.02 1.59; Mo(s) -0.43 -1.48 0.01; Mo(s) -1.37 1.18 0.08; Mo(s) 2.34 -1.45 0.08; Mo(s) 1.35 1.13 0.11"}}, "run_times": ["a search for a fragment's poses with the learned potential PET-MAD (67 atoms): 76 s on 16 vCPUs (AMD EPYC).", "a search for a step's saddles with the learned potential PET-MAD (67 atoms): 217 s on 16 vCPUs (AMD EPYC).", "rev-vdW-DF2 search for a saddle and its ends in our DFT code, with the learned potential PET-MAD choosing the steps, 2 runs (67 atoms): 252 to 734 s each on 16 vCPUs (AMD EPYC).", "rev-vdW-DF2 relaxation of a slab in our DFT code (64 atoms): 29 s on 16 vCPUs (AMD EPYC).", "rev-vdW-DF2 single point on a slab in our DFT code, with a search for lower electronic states, 3 runs (64 to 67 atoms): 19 to 294 s each on 16 vCPUs (AMD EPYC).", "r²SCAN+rVV10 single point on a slab in our DFT code, with a search for lower electronic states, 2 runs (64 to 67 atoms): 115 to 123 s each on 16 vCPUs (AMD EPYC).", "optB88-vdW single point on a slab in our DFT code, with a search for lower electronic states, 2 runs (64 to 67 atoms): 37 to 56 s each on 16 vCPUs (AMD EPYC).", "RPBE single point on a slab in our DFT code, with a search for lower electronic states, 2 runs (64 to 67 atoms): 32 to 45 s each on 16 vCPUs (AMD EPYC).", "searches for saddles and their ends with a learned potential, and not DFT (67 atoms): 17 s on one shared H100.", "rev-vdW-DF2 force constants of an adsorbate by finite differences in our DFT code (67 atoms): 252 s on 16 vCPUs (AMD EPYC)."]}